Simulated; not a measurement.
{"formula": "TiSnBi", "space_group": "Fddd", "property": "Mössbauer parameters", "of": {"nucleus": "119Sn"}, "method": {"name": "r²SCAN", "program": "dft", "known_error": "In our tests its isomer shifts missed 27 measured ones by 0.12 mm/s on average, and its splittings were typically a quarter off, and too large for tin(II)."}, "notes": ["The parameters are for atoms at rest. Velocities are for the γ ray of 23.87 keV. The splitting has the sign of eQVzz, for the excited level's tabulated quadrupole moment Q of −132 mb (Stone, IAEA, INDC(NDS)-0833, 2021).", "The isomer shift is against CaSnO₃ or SnO₂, from the density at the nucleus by a straight line that is fitted to the measured shifts of 27 sites. How well it ranks similar crystals hasn't been tested.", "Spin–orbit coupling is left out, which can move the gradients at and beside Sn and Bi. In our tests it moved some heavy elements' by next to nothing, and Bi's in Bi₂Se₃ by over half."], "values": {"sites": {"Sn": {"isomer_shift_mm_per_s": 2.28, "quadrupole_splitting_mm_per_s": 2.47, "Vzz_1e21_V_per_m2": -28.9, "asymmetry": 0.42, "Vzz_axis": "at 21° to its shortest bond (to Ti)"}}}, "structure": {"origin_choice": 2, "cell": {"a": 5.66, "b": 9.977, "c": 19.67}, "sites": [["Ti", "16g", 0.125, 0.125, 0.2522], ["Sn", "16f", 0.125, 0.2908, 0.125], ["Bi", "16g", 0.125, 0.125, 0.5453]], "relaxed_in": "r²SCAN", "starting_structure": "a calculated one from the Alexandria database"}, "ground_state": {"method": "r²SCAN", "program": "dft", "energy_above_hull_meV_per_atom": 43, "magnetic_order": "none"}, "notes_on_the_results": {"notes": ["By Löwdin's projections, Sn's valence shell holds 1.58 s and 2.70 p electrons, of which the p orbital along the axis of Vzz holds 1.12 electrons, and the two across it 0.79 each on average. These counts move charge from anions to cations, so they compare only between sites with like neighbours, and to about 0.03 electron. In our tests such counts followed large changes of a gradient, but not always those of about 10%. In a few test crystals an s electron was worth about +3.6 mm/s of shift, and a p electron −0.4."]}, "run_times": {"this_property": ["r²SCAN single point with electric field gradients, 2 runs (12 atoms): 11 s (320 k-points) and 21 s (768 k-points) on 16 vCPUs (AMD EPYC).", "r²SCAN single point (12 atoms, 320 k-points): 15 s on 16 vCPUs (AMD EPYC).", "Together these used 13 vCPU-minutes."]}}